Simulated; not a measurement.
{"material": "amorphous SiO₂/largely crystalline HfO₂ with an oxide layer of Pr, at 10.9×10¹⁴ cations/cm²", "family": "thinner and thicker dipole layers between amorphous silica and largely crystalline hafnia", "design": {"dopant": "Pr", "codopant": null, "share": 50, "cations": 12}, "added_cations_1e14_per_cm2": {"Pr": 10.88}, "method": "Learned potentials made this structure. NEP89 quenched the two films, and PET-MAD relaxed them, and then, with every mass set to 25 u, melted the middle of the stack at 5000 K, held it at 3200 K for 4.5 ps, cooled it to 1400 K in 9 ps and then to 100 K, and relaxed it. r²SCAN in our DFT code at 500 eV (PAW, Γ point, dipole correction) then relaxed it for up to 12 steps, towards 0.12 eV/Å. Atoms tagged 0 stayed where the potentials put them, and those tagged 2 moved as one body. The undoped stacks' and crystalline oxides' values were calculated beforehand in our DFT code, with the same PAW files. A threshold shift is the vacuum step of a blank, which is the same stack with a layer of HfO₂, less this stack's. The learned potential is poor for open 4f shells, so it melted La in place of Pr, and only the DFT relaxation tells the two apart. There Pr is trivalent, with its 4f electrons held in the core, so their levels are left out of the gap. The blank's layer has as many cations as this one. What HSE06 adds to the blank is taken from a blank with eight. No cell was tested for whether bonds still join the silica to the hafnia.", "check_against_measurements": "At this dose the method failed its check. With La, Al and Y, mean shifts from the blank were 0.37 V off, where predicting no shift gives 0.29, though the three came out in the measured order. From the stack with no layer, which wasn't the check's zero, they were 0.20 V off. The measured values were interpolated or scaled from other doses, and the other elements and quantities are unchecked at this one. No measured shift was compared for Pr.", "limits": "There is no silicon channel, gate metal or fixed charge, and the layer was put at the interface by hand. The potentials have no explicit long-range electrostatics. PET-MAD's energies favour large dipoles more than r²SCAN's do, so it probably exaggerates differences between layers. The slab's free faces can set its gap. The melt's height is fixed by an assumed volume for each oxide, which the added thickness mostly repeats.", "note": "This is one small glass. Its step scatters from glass to glass by 0.6 to 1.2 V, depending on the layer, so only the mean of many is a prediction. A state's shares are as our DFT code divides it among the atoms, and another division would give other shares.", "caution": "Some of these results are doubtful; see the notes after them.", "zero_of_the_shifts": "The blank only adds HfO₂ to HfO₂, which should shift nothing, yet its vacuum step lies 0.41 ± 0.05 V from that of the stack with no layer, for an unknown cause. So the zero of these shifts is unsure by about that much, and those from the blank were mostly more negative than the measured ones.", "threshold_shift_of_all_cells_V": {"mean": -0.858, "standard_error": 0.08, "cells": 127, "mean_from_the_stack_with_no_layer": -0.445}, "r2SCAN": {"vacuum_step_hafnia_less_silica_eV": -0.188, "slab_gap_eV": 3.839, "highest_filled_state_shares": {"O": 0.93, "Si": 0.0, "Hf": 0.04, "Pr": 0.03}, "lowest_empty_state_shares": {"O": 0.32, "Si": 0.03, "Hf": 0.0, "Pr": 0.65}, "threshold_shift_V": -1.539, "largest_force_left_eV_per_angstrom": 0.075, "dopants": {"Pr": {"effective_coordination_number": 5.55, "oxygen_bond_angstrom": 2.419, "share_of_its_oxygens_on_Si": 0.34, "share_of_its_oxygens_on_Hf": 0.61}}, "Si_O_Si_bridges": 43, "oxygens_on_one_Si": 10, "O_O_bonds": 0}, "structure_from_the_learned_potentials": {"cell_angstrom": [10.5, 10.5, 31.0], "elements": "O O O Si O Si Si Si Si O O O Si O O Si O O Si O Si O O Si O Si O Si O Si O O O O O Si O O Si O Si O O O O O O Si O O O O O O O Si O Si Si Si Si O Si O O O O O Si O O O O Hf O Hf Hf O O O O O O O O O Hf Hf O O O Hf O Hf O O O O Hf O Hf O O O Hf O Hf Hf O O O O Hf Hf Hf O Hf Hf O Hf O O O Hf Hf Hf O O O Hf O Hf O O O O O O O O Hf O O O O O O O O O O O Pr Pr O Pr O O Pr O Pr Pr O O O O Pr Pr O Pr Pr Pr Pr O", "tags": "101001111001011111000011000010001111110101010010000100011110101101010100221221221222211121211122222122112111212212211112111122121221112121111222111111111111111111111111111111", "positions_angstrom": [[2.72, 5.272, 10.369], [8.64, 5.703, 7.615], [2.206, 9.801, 9.247], [5.654, 4.928, 6.805], [6.681, 10.021, 8.914], [6.246, 1.046, 9.158], [0.581, 2.598, 10.961], [3.696, 5.004, 11.659], [1.59, 4.806, 9.324], [6.353, 4.644, 8.251], [8.553, 8.902, 7.496], [8.827, 6.9, 14.285], [1.719, 0.686, 8.596], [9.714, 7.636, 11.9], [7.119, 4.9, 14.564], [8.078, 7.528, 11.517], [1.382, 2.488, 12.296], [7.674, 10.467, 19.393], [2.967, 1.622, 6.026], [2.766, 3.223, 5.715], [8.082, 9.222, 8.994], [2.188, 3.916, 8.084], [7.815, 7.824, 9.933], [10.101, 7.694, 13.589], [8.873, 7.211, 5.467], [7.969, 4.474, 8.461], [9.904, 9.843, 5.455], [2.728, 4.519, 6.669], [9.464, 4.424, 13.43], [0.227, 0.651, 5.996], [0.451, 7.987, 6.837], [4.494, 1.259, 5.533], [4.582, 6.401, 11.766], [9.266, 9.9, 9.872], [8.265, 4.227, 10.03], [3.004, 8.402, 9.387], [1.206, 1.453, 9.928], [4.8, 8.908, 12.535], [8.563, 2.838, 6.074], [5.186, 1.323, 10.364], [8.208, 5.837, 6.044], [7.604, 1.748, 9.627], [2.876, 1.287, 7.621], [6.949, 2.728, 11.899], [8.455, 3.114, 7.687], [5.592, 3.574, 5.939], [10.367, 9.288, 13.651], [9.53, 8.482, 6.283], [0.432, 0.506, 7.612], [6.58, 5.996, 5.996], [1.726, 0.815, 5.334], [7.663, 6.071, 12.117], [4.114, 5.325, 6.93], [0.811, 6.047, 8.623], [7.326, 1.817, 5.658], [6.201, 8.828, 13.574], [6.126, 7.558, 14.535], [5.302, 2.358, 11.638], [4.205, 7.924, 11.408], [1.43, 6.865, 7.371], [8.11, 2.766, 10.745], [1.761, 5.754, 6.22], [8.265, 5.481, 13.56], [0.5, 3.967, 10.135], [8.563, 4.352, 5.388], [7.372, 8.711, 12.405], [5.712, 1.647, 7.772], [4.573, 8.347, 9.832], [5.797, 2.002, 6.201], [6.162, 10.207, 14.41], [2.737, 7.598, 8.001], [9.898, 2.016, 5.692], [8.266, 3.108, 23.852], [9.739, 10.106, 25.237], [0.041, 7.009, 17.018], [9.741, 3.107, 25.237], [1.902, 8.356, 24.134], [2.362, 5.64, 16.106], [0.535, 4.855, 25.604], [3.015, 6.606, 23.849], [10.159, 6.571, 19.818], [5.736, 6.608, 23.655], [8.594, 1.358, 25.665], [3.343, 4.857, 25.663], [8.264, 6.61, 23.853], [1.534, 9.859, 19.656], [6.18, 3.219, 21.2], [4.015, 6.432, 18.806], [0.534, 8.357, 25.608], [7.092, 4.958, 21.95], [5.735, 10.107, 23.656], [8.037, 10.182, 21.263], [3.384, 4.347, 18.607], [0.889, 6.483, 21.418], [0.489, 3.106, 23.649], [5.783, 1.356, 25.612], [3.017, 3.107, 23.849], [8.595, 8.359, 25.666], [4.489, 3.106, 25.239], [8.843, 4.692, 18.309], [7.152, 1.358, 24.141], [3.342, 1.358, 25.662], [8.544, 3.206, 20.642], [4.629, 7.669, 20.253], [7.154, 4.858, 24.139], [1.888, 1.23, 22.02], [5.951, 6.742, 21.395], [0.746, 10.109, 21.478], [0.486, 10.106, 23.65], [0.269, 3.203, 16.506], [0.487, 6.607, 23.65], [8.596, 4.859, 25.664], [1.745, 7.564, 15.916], [7.15, 8.358, 24.142], [1.904, 4.855, 24.134], [2.238, 6.038, 19.958], [2.986, 3.986, 20.584], [0.909, 1.278, 16.606], [1.684, 8.333, 22.022], [4.486, 10.106, 25.24], [4.76, 5.03, 20.895], [9.625, 9.01, 20.922], [1.928, 4.802, 22.101], [8.603, 5.293, 20.244], [1.903, 1.357, 24.133], [9.74, 6.607, 25.237], [1.803, 1.524, 14.854], [5.784, 4.856, 25.609], [4.256, 2.429, 21.002], [4.487, 6.605, 25.239], [5.738, 3.106, 23.655], [2.923, 9.919, 18.158], [6.781, 1.632, 16.819], [7.172, 6.588, 19.849], [3.342, 8.357, 25.661], [6.932, 8.537, 21.98], [0.534, 1.358, 25.605], [6.741, 1.279, 21.909], [4.566, 10.447, 19.246], [9.67, 1.026, 21.547], [10.361, 3.003, 21.61], [3.014, 10.107, 23.85], [8.263, 10.108, 23.853], [5.782, 8.357, 25.614], [9.719, 0.582, 17.456], [0.882, 6.901, 14.12], [2.347, 1.436, 17.924], [9.912, 5.015, 21.805], [1.016, 3.32, 20.044], [6.3, 3.081, 19.265], [2.556, 8.083, 11.003], [7.966, 8.348, 17.278], [0.211, 9.917, 11.479], [7.73, 6.267, 16.759], [4.643, 3.771, 11.208], [9.936, 8.858, 18.393], [4.219, 0.052, 16.599], [3.316, 8.163, 14.866], [4.57, 2.516, 17.664], [5.38, 6.218, 17.311], [1.16, 3.89, 14.236], [4.546, 5.873, 14.99], [3.079, 4.83, 13.117], [4.818, 1.776, 13.027], [1.431, 9.619, 16.646], [4.884, 3.427, 15.584], [6.343, 9.887, 17.363], [6.575, 2.42, 14.617], [9.524, 2.15, 11.272], [8.421, 2.256, 18.402], [0.85, 4.985, 17.993], [4.356, 0.165, 21.488], [3.542, 10.46, 14.442], [2.98, 7.844, 17.827]]}, "structure_after_r2SCAN": {"cell_angstrom": [10.5, 10.5, 31.0], "elements": "O O O Si O Si Si Si Si O O O Si O O Si O O Si O Si O O Si O Si O Si O Si O O O O O Si O O Si O Si O O O O O O Si O O O O O O O Si O Si Si Si Si O Si O O O O O Si O O O O Hf O Hf Hf O O O O O O O O O Hf Hf O O O Hf O Hf O O O O Hf O Hf O O O Hf O Hf Hf O O O O Hf Hf Hf O Hf Hf O Hf O O O Hf Hf Hf O O O Hf O Hf O O O O O O O O Hf O O O O O O O O O O O Pr Pr O Pr O O Pr O Pr Pr O O O O Pr Pr O Pr Pr Pr Pr O", "tags": "101001111001011111000011000010001111110101010010000100011110101101010100221221221222211121211122222122112111212212211112111122121221112121111222111111111111111111111111111111", "positions_angstrom": [[2.62, 5.267, 10.394], [8.64, 5.703, 7.615], [2.19, 9.788, 9.215], [5.654, 4.928, 6.805], [6.681, 10.021, 8.914], [6.256, 1.042, 9.146], [0.545, 2.616, 10.887], [3.726, 5.028, 11.573], [1.545, 4.785, 9.307], [6.353, 4.644, 8.251], [8.553, 8.902, 7.496], [8.899, 6.817, 14.099], [1.719, 0.686, 8.596], [9.769, 7.59, 11.742], [7.106, 4.927, 14.368], [8.113, 7.552, 11.422], [1.465, 2.74, 12.125], [7.768, 10.843, 19.024], [2.967, 1.622, 6.026], [2.766, 3.223, 5.715], [8.082, 9.222, 8.994], [2.188, 3.916, 8.084], [7.797, 7.81, 9.852], [10.223, 7.516, 13.405], [8.873, 7.211, 5.467], [7.969, 4.474, 8.461], [9.904, 9.843, 5.455], [2.728, 4.519, 6.669], [9.415, 4.367, 13.138], [0.227, 0.651, 5.996], [0.451, 7.987, 6.837], [4.494, 1.259, 5.533], [4.605, 6.434, 11.661], [9.276, 9.887, 9.848], [8.252, 4.218, 10.025], [3.023, 8.417, 9.363], [1.202, 1.398, 9.95], [4.954, 9.001, 12.372], [8.563, 2.838, 6.074], [5.151, 1.321, 10.299], [8.208, 5.837, 6.044], [7.607, 1.747, 9.616], [2.876, 1.287, 7.621], [6.903, 2.728, 11.845], [8.455, 3.114, 7.687], [5.592, 3.574, 5.939], [10.608, 9.073, 13.599], [9.53, 8.482, 6.283], [0.432, 0.506, 7.612], [6.58, 5.996, 5.996], [1.726, 0.815, 5.334], [7.632, 6.106, 11.967], [4.114, 5.325, 6.93], [0.811, 6.047, 8.623], [7.326, 1.817, 5.658], [6.308, 8.945, 13.454], [6.215, 7.689, 14.432], [5.257, 2.401, 11.519], [4.26, 7.973, 11.359], [1.43, 6.865, 7.371], [8.113, 2.758, 10.742], [1.761, 5.754, 6.22], [8.258, 5.442, 13.353], [0.382, 3.899, 9.939], [8.563, 4.352, 5.388], [7.519, 8.774, 12.328], [5.712, 1.647, 7.772], [4.591, 8.359, 9.762], [5.797, 2.002, 6.201], [6.281, 10.361, 14.214], [2.737, 7.598, 8.001], [9.898, 2.016, 5.692], [8.366, 3.483, 23.42], [9.84, 10.482, 24.804], [0.1, 7.275, 16.613], [9.842, 3.482, 24.804], [2.002, 8.732, 23.701], [2.484, 5.898, 15.934], [0.636, 5.23, 25.172], [3.116, 6.982, 23.416], [10.223, 6.917, 19.388], [5.836, 6.984, 23.223], [8.694, 1.733, 25.233], [3.443, 5.232, 25.231], [8.364, 6.985, 23.42], [1.609, 10.098, 19.248], [6.29, 3.579, 20.785], [4.087, 6.649, 18.416], [0.635, 8.732, 25.175], [7.174, 5.339, 21.523], [5.835, 10.482, 23.223], [8.148, 10.528, 20.87], [3.418, 4.567, 18.26], [0.966, 6.855, 20.986], [0.589, 3.481, 23.216], [5.884, 1.731, 25.18], [3.118, 3.482, 23.416], [8.695, 8.734, 25.233], [4.589, 3.481, 24.806], [8.918, 4.991, 17.904], [7.253, 1.733, 23.708], [3.442, 1.733, 25.23], [8.598, 3.558, 20.26], [4.705, 7.979, 19.793], [7.254, 5.233, 23.706], [2.062, 1.545, 21.582], [6.029, 7.108, 20.955], [0.848, 10.458, 21.042], [0.586, 10.481, 23.217], [0.359, 3.428, 16.235], [0.587, 6.982, 23.218], [8.696, 5.234, 25.232], [1.825, 7.787, 15.597], [7.251, 8.733, 23.71], [2.005, 5.23, 23.701], [2.285, 6.355, 19.517], [3.059, 4.289, 20.217], [0.988, 1.494, 16.324], [1.792, 8.691, 21.604], [4.586, 10.481, 24.807], [4.825, 5.38, 20.456], [9.724, 9.344, 20.521], [2.021, 5.201, 21.684], [8.675, 5.646, 19.819], [2.003, 1.732, 23.7], [9.84, 6.982, 24.804], [1.764, 1.62, 14.524], [5.884, 5.231, 25.177], [4.373, 2.768, 20.569], [4.587, 6.98, 24.807], [5.839, 3.481, 23.222], [3.044, 10.141, 17.821], [6.884, 1.876, 16.556], [7.262, 6.947, 19.421], [3.442, 8.732, 25.229], [7.009, 8.896, 21.552], [0.635, 1.733, 25.172], [6.838, 1.642, 21.502], [4.684, 10.749, 18.882], [9.78, 1.38, 21.132], [10.395, 3.376, 21.217], [3.114, 10.482, 23.417], [8.364, 10.483, 23.42], [5.883, 8.732, 25.182], [9.799, 0.835, 17.13], [0.964, 6.627, 13.839], [2.45, 1.654, 17.616], [9.987, 5.39, 21.387], [1.06, 3.663, 19.668], [6.41, 3.442, 18.87], [2.594, 8.143, 10.989], [8.051, 8.636, 16.928], [0.298, 9.819, 11.419], [7.757, 6.539, 16.418], [4.67, 3.824, 11.032], [10.022, 9.122, 17.994], [4.315, 0.295, 16.267], [3.252, 8.296, 14.342], [4.632, 2.697, 17.467], [5.47, 6.339, 16.998], [1.164, 4.074, 14.024], [4.582, 5.952, 14.787], [3.218, 4.828, 13.055], [4.706, 1.842, 12.885], [1.539, 9.841, 16.321], [4.812, 3.595, 15.381], [6.451, 10.171, 17.107], [6.485, 2.528, 14.419], [9.521, 2.118, 11.257], [8.532, 2.582, 18.027], [0.91, 5.273, 17.667], [4.464, 0.55, 21.14], [3.546, 10.612, 14.189], [3.15, 8.109, 17.37]]}, "notes_on_the_results": {"known_limit": "Where our DFT code holds a lanthanide's 4f shell in the core, it uses pslibrary's PAW files with an added f projector. That projector was set by agreement with VASP, so a repeat in VASP isn't wholly independent. "}, "run_times": ["melt and quench of 2 cells with the learned potential PET-MAD, 64 runs (174 atoms): 2,315 to 6,805 s each on 4 vCPUs (AMD EPYC, Intel Xeon).", "r²SCAN relaxation in our DFT code, 128 runs (174 atoms): 188 to 1,014 s each on 16 vCPUs (AMD EPYC, Intel Xeon).", "HSE06 single point in our DFT code, 4 runs (174 atoms): 614 to 946 s each on 16 vCPUs (AMD EPYC, Intel Xeon)."]}